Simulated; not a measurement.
{"formula": "BaV2O6·H2O", "space_group": "P2_12_12_1", "property": "relaxed structure and ground state", "method": {"name": "BLYP", "program": "dft", "in_general": "The crystal is relaxed with density functional theory in a plane-wave PAW code, using BLYP, a GGA functional, with spin. DFT starts from a learned potential's guess (PET-MAD or PET-OMat) where that lies near the starting structure, and from the starting structure too where the guess goes far. A few collinear magnetic orders are tried wherever a moment survives, and the relaxation keeps the starting symmetry unless such an order lowers it. All this is at 0 K, for perfectly ordered crystals, without zero-point energy, spin–orbit coupling, a Hubbard U or long-range dispersion forces."}, "structure": {"cell": {"a": 7.554, "b": 9.229, "c": 10.758}, "sites": [["Ba", "4a", 0.2074, 0.1262, 0.4768], ["V", "4a", 0.0165, 0.7844, 0.6726], ["V", "4a", 0.1914, 0.5148, 0.4808], ["O", "4a", -0.0141, 0.254, 0.6742], ["O", "4a", 0.0577, 0.6161, 0.5893], ["O", "4a", 0.0531, 0.4021, 0.4042], ["O", "4a", 0.1013, 0.8923, 0.3332], ["O", "4a", 0.1636, 0.5926, 0.0509], ["O", "4a", 0.1975, 0.3603, 0.8769], ["O", "4a", 0.1759, 0.901, 0.6421], ["H", "4a", 0.0384, 0.8992, 0.2533], ["H", "4a", 0.1523, 0.7949, 0.3375]], "relaxed_in": "BLYP", "starting_structure": "one from the Crystallography Open Database (Avtamonova et al., Izvestiya Akademii Nauk SSSR, Neorganicheskie Materialy, 1988), to which we added H by geometry", "before_relaxation": {"space_group": "P2_12_12_1", "cell": {"a": 7.412, "b": 9.011, "c": 9.741}, "sites": [["Ba", "4a", 0.2448, 0.0999, 0.4794], ["V", "4a", 0.0343, 0.7667, 0.6771], ["V", "4a", 0.2296, 0.4954, 0.4953], ["O", "4a", 0.0089, 0.2387, 0.6584], ["O", "4a", 0.054, 0.5894, 0.5916], ["O", "4a", 0.118, 0.3785, 0.396], ["O", "4a", 0.125, 0.861, 0.321], ["O", "4a", 0.1341, 0.6052, 0.0925], ["O", "4a", 0.144, 0.3736, 0.8959], ["O", "4a", 0.2213, 0.8639, 0.6709], ["H", "4a", 0.0615, 0.8351, 0.2348], ["H", "4a", 0.1735, 0.7696, 0.3637]]}}, "values": {"volume_Å3_per_atom": 15.62, "density_g_per_cm3": 3.13, "formation_energy_eV_per_atom": -2.356, "band_gap_eV": 2.99, "least_direct_gap_eV": 3.02, "magnetic_order": "none"}, "notes_on_the_results": {"notes": ["Relaxed BaV₂O₆·H₂O: space group P2_12_12_1, 48 atoms in the primitive cell, 15.62 Å³ per atom, 3.13 g/cm³", "Neighbours: Ba has 9 O (8 at 2.75 to 2.95 and 1 at 3.54 Å) [1 more O at 3.72 Å]. V1 and V2 have 4 O at 1.65 to 1.84 Å [VO₄ tetrahedron, uneven bonds, angles 105 to 113°]. O1, O3 and O5 have 1 V at 1.66 to 1.69 Å and 2 Ba at 2.84 to 2.95 Å. O2 has 2 V at 1.80 and 1.82 Å (149° apart) and 1 Ba at 3.54 Å. O4 has 2 H at 0.98 Å (107° apart) and 1 Ba at 2.77 Å. O6 has 2 V at 1.81 and 1.84 Å (146° apart). O7 has 1 V at 1.65 Å and 1 Ba at 2.75 Å. H1 and H2 have 1 O at 0.98 Å, and face 1 O at 1.83 to 1.88 Å (O–H···O 162 to 173°). The shortest V–V distance is 3.49 Å and Ba–V 3.59 Å.", "DFT ends in this structure both from the starting structure and from a learned potential's guess.", "Formation energy: −2.356 eV per atom, from bcc Ba (space group Im-3m), bcc V (space group Im-3m), O₂ molecules and H₂ molecules.", "Magnetism: no moments survive from a start with parallel spins.", "Band gap (BLYP): 2.99 eV, indirect, from Γ to a point near k = (0.34, 0.35, 0). The least direct gap is 3.02 eV, at Γ. Here k is in the reciprocal axes of the conventional cell."]}, "run_times": {"this_calculation": ["The learned potential PET-OMat, first guess at the structure, which DFT may not use (48 atoms): 13 s on 4 vCPUs (Intel Xeon).", "BLYP single point, 3 runs (48 atoms): from 18 s (3×3×3 k-mesh, spin-polarised) to 30 s (60 k-points) on 16 vCPUs, summing to 78 s.", "BLYP relaxation, 3 runs (48 atoms): from 12 s (12 k-points, 2 steps) to 86 s (3×3×3 k-mesh, 10 steps) on 16 vCPUs, summing to 2.2 min.", "BLYP single point with band energies, 3 runs (48 atoms, 3×3×3 k-mesh): from 28 s (bands at 18 k-points) to 57 s (bands at 48 k-points) on 16 vCPUs, summing to 1.9 min.", "Together these used 86 vCPU-minutes."]}}